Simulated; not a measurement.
{"formula": "V4RuIr5", "space_group": "P4/mmm", "property": "electric field gradients and quadrupole couplings", "method": {"name": "r²SCAN", "program": "dft", "known_error": "These runs use's own PAW data, which differ from the ground state's."}, "notes": ["The gradients are for atoms at rest. Vzz is the tensor's principal value of largest size. A coupling is the size of eQVzz/h, for the isotope's tabulated quadrupole moment Q (Stone, IAEA, INDC(NDS)-0833, 2021). A site's number counts its element's sites in the structure's order.", "Spin–orbit coupling is left out, which can move the gradients at and beside Ir. In our tests it moved some heavy elements' by next to nothing, and Bi's in Bi₂Se₃ by over half."], "caution": "Some of these results are doubtful; see the notes after them.", "values": {"sites": {"V1": {"Vzz_1e21_V_per_m2": 0.66, "asymmetry": 0.0, "isotope": "51V", "quadrupole_coupling_size_MHz": 0.833, "highest_NQR_line_MHz": 0.178}, "V2": {"Vzz_1e21_V_per_m2": 1.08, "asymmetry": 0.0, "isotope": "51V", "quadrupole_coupling_size_MHz": 1.36, "highest_NQR_line_MHz": 0.291}, "Ru": {"Vzz_1e21_V_per_m2": -1.52, "asymmetry": 0.0, "isotope": "101Ru", "quadrupole_coupling_size_MHz": 16.9, "highest_NQR_line_MHz": 5.07}, "Ir1": {"Vzz_1e21_V_per_m2": 13.1, "asymmetry": 0.0, "Vzz_axis": "along c", "isotope": "191Ir", "quadrupole_coupling_size_MHz": 258, "highest_NQR_line_MHz": 129}, "Ir2": {"Vzz_1e21_V_per_m2": 3.7, "asymmetry": 0.0, "Vzz_axis": "along c", "isotope": "191Ir", "quadrupole_coupling_size_MHz": 73.0, "highest_NQR_line_MHz": 36.5}, "Ir3": {"Vzz_1e21_V_per_m2": 11.3, "asymmetry": 0.0, "Vzz_axis": "along c", "isotope": "191Ir", "quadrupole_coupling_size_MHz": 223, "highest_NQR_line_MHz": 111}}}, "structure": {"cell": {"a": 2.714, "c": 18.577}, "sites": [["V", "2g", 0, 0, 0.2036], ["V", "2g", 0, 0, 0.4011], ["Ru", "1a", 0, 0, 0], ["Ir", "1d", 0.5, 0.5, 0.5], ["Ir", "2h", 0.5, 0.5, 0.1022], ["Ir", "2h", 0.5, 0.5, 0.3022]], "relaxed_in": "r²SCAN", "starting_structure": "a calculated one from the Alexandria database"}, "ground_state": {"method": "r²SCAN", "program": "dft", "energy_above_hull_meV_per_atom": 92, "magnetic_order": "none"}, "notes_on_the_results": {"notes": ["By Löwdin's projections in the DFT code, Ir1's d orbitals hold 7.94 electrons, and dxy + dx²−y² − (dxz + dyz)/2 − dz² is −0.03, with z along the axis of Vzz; Ir2's d orbitals hold 7.88 electrons, and dxy + dx²−y² − (dxz + dyz)/2 − dz² is −0.02, with z along the axis of Vzz; Ir3's d orbitals hold 7.93 electrons, and dxy + dx²−y² − (dxz + dyz)/2 − dz² is −0.04, with z along the axis of Vzz. These counts move charge from anions to cations, so they compare only between sites with like neighbours, and to about 0.03 electron. A positive imbalance makes Vzz more positive, but uneven p orbitals, which aren't counted, often outweigh it.", "The gradient at Ir1, Ir2 and Ir3 is less sure than the known error says.", "At V1, V2 and Ru, a coarser mesh of k-points may change the gradient by up to a quarter, or by 0.04 × 10²¹ V/m² where it is small."]}, "run_times": {"this_property": ["r²SCAN single point with electric field gradients (10 atoms, 2,700 k-points): 62 s on 4 vCPUs (Intel Xeon).", "r²SCAN single point with electric field gradients on a coarser k-mesh as a check (10 atoms, 1,352 k-points): 38 s on 4 vCPUs (Intel Xeon).", "r²SCAN single point (10 atoms, 676 k-points): 58 s on 4 vCPUs (Intel Xeon).", "Together these used 11 vCPU-minutes."]}}